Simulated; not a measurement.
{"formula": "Hf3AgC", "space_group": "Cmcm", "property": "relaxed structure and formation energy", "method": {"name": "r²SCAN", "program": "dft", "known_error": "On alloys and other crystals with few anions or none in our tests, it missed measured formation enthalpies by 0.05 eV per atom and volumes by 1.5% on average. Its competing phases and elements may have used any of our builds. Put on one zero, their energies agreed within 0.13 meV per atom in nine of ten, but about one magnetic run in fifty ended in another state."}, "notes": ["A learned potential took the relaxation's first steps, and DFT finished it. No distortion of lower symmetry was looked for, except any that an order of spins or orbitals brings, so the crystal may be unstable against one.", "The values with spin–orbit coupling rest on a further run, with no atom moved. All the others leave it out.", "The hull is built from a list of measured and predicted phases of these elements, in the same method. Most of those were relaxed by a learned potential and then loosely by DFT, which in a few left the potential's cell as it was.", "In our tests the cohesive energies of 22 transition metals missed by 0.4 eV per atom on average, and a compound carries its elements' errors in proportion.", "The states at the Fermi level are averaged over about 0.1 eV.", "A label such as Hf1 counts that element's sites, in the structure's order.", "The formation energy is relative to hcp Hf, fcc Ag and graphite.", "Our list of phases has no other structure of this formula, so none was compared."], "structure": {"cell": {"a": 3.326, "b": 11.731, "c": 8.982}, "sites": [["Hf", "4c", 0, 0.047, 0.25], ["Hf", "8f", 0, 0.3752, 0.0511], ["Ag", "4c", 0, 0.7474, 0.25], ["C", "4a", 0, 0, 0]], "relaxed_in": "r²SCAN", "before_relaxation": {"source": "a calculated one from the Alexandria database", "space_group": "Cmcm", "cell": {"a": 3.331, "b": 11.82, "c": 9.02}, "sites": [["Hf", "4c", 0, 0.0454, 0.25], ["Hf", "8f", 0, 0.3757, 0.0496], ["Ag", "4c", 0, 0.7469, 0.25], ["C", "4a", 0, 0, 0]]}}, "values": {"formation_energy_eV_per_atom": -0.482, "energy_above_hull_meV_per_atom": 36, "cohesive_energy_eV_per_atom": 6.4, "band_gap_eV": 0.0, "states_at_fermi_level_per_eV_per_atom": 0.5, "unenhanced_sommerfeld_coefficient_mJ_per_K2_per_mol_of_atoms": 1.18, "density_g_per_cm3": 12.42, "volume_Å3_per_atom": 17.52, "magnetic_order": "none", "formation_energy_with_spin_orbit_eV_per_atom": -0.485, "band_gap_with_spin_orbit_eV": 0.0, "states_at_fermi_level_with_spin_orbit_per_eV_per_atom": 0.5, "dimensions_of_bonding": 3, "is_polar": false, "nearest_neighbours_Å": {"Hf–C": 2.26, "Hf–Ag": 2.86}, "neighbours": {"Hf1": "2 C at 2.31 Å (152° apart), 2 Ag at 2.88 Å and 10 Hf (4 at 3.17, 4 at 3.30 and 2 at 3.33 Å)", "Hf2": "2 C at 2.26 Å (95° apart), 3 Ag (2 at 2.86 and 1 at 3.06 Å) and 10 Hf at 3.07 to 3.57 Å", "Ag": "8 Hf (4 at 2.86, 2 at 2.88 and 2 at 3.06 Å) and 2 Ag at 3.33 Å", "C": "6 Hf (4 at 2.26 and 2 at 2.31 Å) [CHf₆ octahedron, angles 85 to 95°]"}, "lowest_mixture_of_other_formulas": [{"formula": "Hf3C2", "space_group": "Fddd", "share_of_atoms": 0.5, "formation_energy_eV_per_atom": -0.929, "structure_is_from": "Alexandria"}, {"formula": "Hf2Ag", "space_group": "I4/mmm", "share_of_atoms": 0.3, "formation_energy_eV_per_atom": -0.105, "structure_is_from": "the Materials Project"}, {"formula": "HfAg", "space_group": "P4/nmm", "share_of_atoms": 0.2, "formation_energy_eV_per_atom": -0.11, "structure_is_from": "the Materials Project"}], "energy_above_that_mixture_meV_per_atom": 36}, "notes_on_the_results": {"notes": ["No lower state came from starting with parallel or opposed spins."]}, "run_times": {"relaxation_and_ground_state": ["The learned potential PET-MAD, first guess at the structure, which DFT may not use (10 atoms): 11 s on 4 vCPUs (Intel Xeon).", "r²SCAN single point, 9 runs (10 atoms): from 13 s (192 k-points, light settings) to 48 s (180 k-points, spin-polarised, light settings) on 4 vCPUs, summing to 4.3 min.", "r²SCAN single point, 3 runs (spin-polarised, light settings): from 8 s (10 atoms, 180 k-points) to 24 s (20 atoms, 96 k-points) on 16 vCPUs (AMD EPYC), summing to 51 s.", "r²SCAN relaxation (10 atoms, 288 k-points, 5 steps): 11 s on 16 vCPUs (AMD EPYC).", "r²SCAN single point with band energies (10 atoms, 288 k-points, bands at 242 k-points): 15 s on 16 vCPUs (AMD EPYC).", "r²SCAN single point with density of states (10 atoms, 108 k-points, 864-point k-mesh for the density of states): 8 s on 16 vCPUs (AMD EPYC).", "r²SCAN+SOC single point with density of states (10 atoms, 108 k-points, 864-point k-mesh for the density of states): 30 s on 16 vCPUs (AMD EPYC).", "Together these used 49 vCPU-minutes."]}}